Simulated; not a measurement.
{"formula": "C12H12Cl4CuN2", "space_group": "P-1", "property": "electric field gradients and quadrupole couplings", "method": {"name": "r²SCAN+rVV10", "program": "dft", "known_error": "In our tests on 74 crystals, none a known magnet or with a U, 83 quadrupole couplings lay typically 10% from the measured ones, but small ones can be far off, and in four salts with nearly degenerate d orbitals Fe's Mössbauer splittings were mostly 1.6 to 3 times too large."}, "notes": ["The gradients are for atoms at rest. Vzz is the tensor's principal value of largest size. A coupling is the size of eQVzz/h, for the isotope's tabulated quadrupole moment Q (Stone, IAEA, INDC(NDS)-0833, 2021). A site's number counts its element's sites in the structure's order.", "The gradients are those of the magnetic state, whose order, uneven filling of the orbitals or slight distortion can give a site a gradient or an asymmetry that the structure's symmetry forbids. Where it makes a site's atoms differ, the largest is given. An NQR line leaves out the hyperfine field of that order, which would split it.", "Our tests had no ²H, and no ¹⁴N in a molecule. Where water or a CH₃, NH₃ or NH₄ group turns, a measured coupling is an average, and can be far smaller.", "The remaining notes are on the crystal's structure and ground state.", "r²SCAN binds monovalent Cu in halides too weakly against divalent Cu and the metal, by 0.3 to 0.5 eV for each Cu atom in our tests against measurement. So it makes the real CuCl, CuBr and CuI unstable, and halides with less Cu too stable.", "Without a U, the gap in r²SCAN+rVV10 of a compound with moments on an open d shell can be several times too narrow.", "r²SCAN+rVV10 can choose the wrong magnetic order, or give one to a crystal that really has none."], "values": {"sites": {"N": {"Vzz_1e21_V_per_m2": 1.93, "asymmetry": 0.22, "isotope": "14N", "quadrupole_coupling_size_MHz": 0.955, "highest_NQR_line_MHz": 0.769}, "H1": {"Vzz_1e21_V_per_m2": 2.63, "asymmetry": 0.06, "isotope": "2H", "quadrupole_coupling_size_MHz": 0.181, "highest_NQR_line_MHz": 0.139}, "H2": {"Vzz_1e21_V_per_m2": 2.79, "asymmetry": 0.12, "isotope": "2H", "quadrupole_coupling_size_MHz": 0.193, "highest_NQR_line_MHz": 0.151}, "H3": {"Vzz_1e21_V_per_m2": 2.73, "asymmetry": 0.06, "isotope": "2H", "quadrupole_coupling_size_MHz": 0.189, "highest_NQR_line_MHz": 0.144}, "H4": {"Vzz_1e21_V_per_m2": 2.79, "asymmetry": 0.08, "isotope": "2H", "quadrupole_coupling_size_MHz": 0.193, "highest_NQR_line_MHz": 0.148}, "H5": {"Vzz_1e21_V_per_m2": 2.76, "asymmetry": 0.1, "isotope": "2H", "quadrupole_coupling_size_MHz": 0.191, "highest_NQR_line_MHz": 0.148}, "H6": {"Vzz_1e21_V_per_m2": 2.83, "asymmetry": 0.09, "isotope": "2H", "quadrupole_coupling_size_MHz": 0.195, "highest_NQR_line_MHz": 0.151}, "Cu": {"Vzz_1e21_V_per_m2": -7.48, "asymmetry": 0.04, "Vzz_axis": "at 90° to its shortest bond (to Cl)", "isotope": "63Cu", "quadrupole_coupling_size_MHz": 39.8, "highest_NQR_line_MHz": 19.9}, "C1": {"Vzz_1e21_V_per_m2": -3.57, "asymmetry": 0.8}, "C2": {"Vzz_1e21_V_per_m2": 3.06, "asymmetry": 0.17}, "C3": {"Vzz_1e21_V_per_m2": -3.59, "asymmetry": 0.79}, "C4": {"Vzz_1e21_V_per_m2": 3.91, "asymmetry": 0.11}, "C5": {"Vzz_1e21_V_per_m2": 3.07, "asymmetry": 0.23}, "C6": {"Vzz_1e21_V_per_m2": 3.29, "asymmetry": 0.46}, "Cl1": {"Vzz_1e21_V_per_m2": 12.9, "asymmetry": 0.16, "isotope": "35Cl", "quadrupole_coupling_size_MHz": 25.5, "highest_NQR_line_MHz": 12.8}, "Cl2": {"Vzz_1e21_V_per_m2": 12.9, "asymmetry": 0.27, "isotope": "35Cl", "quadrupole_coupling_size_MHz": 25.5, "highest_NQR_line_MHz": 12.9}}}, "structure": {"cell": {"a": 6.703, "b": 7.12, "c": 8.047, "alpha": 70.63, "beta": 73.48, "gamma": 78.43}, "sites": [["N", "2i", 0.2149, 0.5368, 0.7279], ["H", "2i", 0.1251, 0.7196, 0.4947], ["H", "2i", 0.1587, 0.6491, 0.7896], ["H", "2i", 0.2593, 0.4561, 0.3352], ["H", "2i", 0.3136, 0.3517, 0.9547], ["H", "2i", 0.4261, 0.1352, 0.3299], ["H", "2i", 0.4601, 0.0733, 0.8167], ["Cu", "1a", 0, 0, 0], ["C", "2i", 0.1967, 0.5719, 0.5582], ["C", "2i", 0.272, 0.4245, 0.4734], ["C", "2i", 0.3055, 0.3624, 0.8198], ["C", "2i", 0.3679, 0.2391, 0.5633], ["C", "2i", 0.3836, 0.2103, 0.7409], ["C", "2i", 0.4498, 0.0908, 0.4663], ["Cl", "2i", 0.0755, 0.0576, 0.2372], ["Cl", "2i", 0.2404, 0.723, 0.0262]], "relaxed_in": "r²SCAN+rVV10", "starting_structure": "a measured one from the Crystallography Open Database"}, "ground_state": {"method": "r²SCAN+rVV10", "program": "dft", "energy_above_hull_meV_per_atom": 183, "magnetic_order": "antiferromagnetic"}, "notes_on_the_results": {"notes": ["By Löwdin's projections, Cu's d orbitals hold 9.43 electrons, and dxy + dx²−y² − (dxz + dyz)/2 − dz² is −0.48, with z along the axis of Vzz. These counts move charge from anions to cations, so they compare only between sites with like neighbours, and to about 0.03 electron. A positive imbalance makes Vzz more positive, but uneven p orbitals, which aren't counted, often outweigh it."]}, "run_times": {"this_property": ["r²SCAN+rVV10 single point with electric field gradients (62 atoms, 72 k-points, spin-polarised): 90 s on 16 vCPUs (AMD EPYC).", "r²SCAN+rVV10 single point (62 atoms, 72 k-points, spin-polarised): 2.2 min on 16 vCPUs (AMD EPYC).", "Together these used 59 vCPU-minutes."]}}